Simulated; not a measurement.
{"formula": "Ga2Te3", "space_group": "Cc", "property": "point defect", "of": {"defect": "Sb on Te's site", "site": ["Te", "4a", 0.1697, 0.0772, 0.3873]}, "method": {"name": "r²SCAN+rVV10 supercell at one k-point, searched from several starting structures in PBEsol, corrected for its size, and set against HSE06's band edges", "program": "VASP 6.6.1, with our DFT code for the band edges and the permittivity, and pydefect 0.10.1 for the correction", "known_error": "Twenty-four acceptors' levels were 0.26 eV from measured ones on average, and mostly too deep; formation energies were 0.5 eV off for Schottky and Frenkel pairs, nearly all in halides, and a like calculation of neutral oxygen vacancies was 0.8 eV off."}, "notes": ["Only the nearest neighbours are listed, so longer bonds may be left out.", "The remaining notes are on the crystal's structure and ground state.", "Without spin–orbit coupling, a narrow gap in r²SCAN+rVV10 of a compound of Sb, Te, Hg or Tl can be too wide as well as too narrow.", "With spin–orbit coupling a gap in r²SCAN+rVV10 is usually too narrow, so it needn't be nearer the real one than the gap without."], "values": {"host_band_gap_eV": 1.35, "stable_charges": [0, -1], "transition_levels": [{"charges": "0/-1", "above_valence_band_eV": 0.03, "below_conduction_band_eV": 1.32, "kind": "shallow acceptor"}], "formation_energy_with_fermi_level_at_valence_band_top_eV": {"0": 1.14, "-1": 1.17}, "formation_energy_with_fermi_level_in_mid_gap_eV": 0.5, "growth_for_these_energies": {"favours_the_defect": "most", "chemical_potentials_from_elements_at_0_K_eV": {"Sb": -0.03, "Te": -0.19}, "in_equilibrium_with": ["solid Ga₇Te₁₀ from the Materials Project", "solid Sb₂Te₃ from the Materials Project"]}}, "structure": {"cell": {"a": 7.231, "b": 12.634, "c": 7.21, "beta": 108.83}, "sites": [["Ga", "4a", 0, 0.0866, 0], ["Ga", "4a", 0.0283, 0.2497, 0.5032], ["Te", "4a", 0.1275, 0.4176, 0.3581], ["Te", "4a", 0.1384, 0.2637, 0.8915], ["Te", "4a", 0.1697, 0.0772, 0.3873]], "relaxed_in": "r²SCAN+rVV10", "starting_structure": "a calculated one from the Materials Project"}, "ground_state": {"method": "r²SCAN+rVV10", "program": "our DFT code", "energy_above_hull_meV_per_atom": 0, "magnetic_order": "none"}, "notes_on_the_results": {"notes": ["Charges from +1 to −1 were calculated, in a supercell of 50 atoms whose images lie 11.7 Å apart. There, at one mean-value k-point, away from Γ, VASP relaxed ten defect structures with PBEsol, and then, with r²SCAN+rVV10, the best at each charge that the defect held. A relaxation stops, often at its first step in the second functional, once it is predicted to gain under 4 meV more in the first or 8 meV in the second, and that gain is counted. One that runs out of steps may have up to 50 meV left. The size correction (after Kumagai and Oba) uses a static permittivity of 12.0 to 15.3 by axis. Of three sites it is on the one that is lowest at a charge of −1, by 0.00 and 0.40 eV in PBEsol. Its other charges were started only there, and on another site its levels may differ.", "Aligned by the mean electrostatic potential, HSE06's valence-band top lies 0.21 eV below r²SCAN+rVV10's, and its conduction-band bottom 0.21 eV above r²SCAN+rVV10's, whose gap is 0.93 eV with the supercell's settings. These values leave out spin–orbit coupling, which narrows the ground state's gap by 0.16 eV. Unless it is said below, a deep level stays put while those edges move, so its depth changes by that edge's shift.", "The level (0/−1) is shallow: no deeper state of its hole was found by a search that began in PBEsol, and a hydrogen-like model with a calculated band mass of 0.34 free-electron masses binds it by roughly 0.027 eV.", "At a charge of −1, it has 3 Ga at 2.62 Å, where Te had 3 Ga at 2.66 Å.", "With the Fermi level less than 0.18 eV below the conduction-band bottom its energy is below zero, so it would form until it had pushed the Fermi level back."]}, "run_times": {"this_property": ["Our DFT code, r²SCAN single point, 2 runs (10 atoms): 14 s (36 k-points) and 27 s (5×5×5 k-mesh) on 4 vCPUs (AMD EPYC).", "Our DFT code, r²SCAN single point with band energies (10 atoms, 36 k-points, bands at 79 k-points): 18 s on 16 vCPUs (AMD EPYC).", "Our DFT code, r²SCAN single point with band energies, 3 runs (10 atoms): from 18 s (4×4×4 k-mesh, bands at 4 k-points) to 26 s (36 k-points, bands at 46 k-points) on 4 vCPUs (AMD EPYC), summing to 68 s.", "Our DFT code, HSE06 single point with band energies (10 atoms, 60 k-points, bands at 5 k-points): 5.0 min on 16 vCPUs (AMD EPYC).", "Our DFT code, r²SCAN DFPT Γ-point phonons, permittivity and Born charges with their ground state (10 atoms, 80 k-points, 6×6×6 k-mesh for the density and further k-points of its own for the field's response): 3.9 min on 16 vCPUs (AMD EPYC).", "pydefect, finite-size charge corrections, 9 runs: 2 to 3 s each on 4 vCPUs (AMD EPYC), summing to 25 s.", "Its runs, timed or not, include those on the perfect crystal, and any on an element, but not those behind its hull of competing phases."]}}